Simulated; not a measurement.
{"conductor": "W (bcc)", "boundary": "Σ3 (111)[1-10] symmetric tilt boundary", "disorientation_deg": 60.0, "guest": "Ni", "series": ["The resistance that guests add to the Σ3 (111)[1-10] symmetric tilt boundary of W (bcc)", "The resistance that Ni adds to conductors' grain boundaries"], "method": "Landauer transmission at zero bias between two semi-infinite perfect crystals, from plane-wave PAW DFT in our DFT code, in r²SCAN, PBEsol, LAK (the meta-GGA of Lebeda, Aschebrock and Kümmel) and PBEsol+SOC (with spin–orbit coupling), all on one structure. The junction's potential comes from a slab of 54 atoms, with about 15 Å or more of each crystal, k-points that span 38 Å or more, a Gaussian smearing of 0.1 eV and no search for lower electronic states. Each crystal's potential comes from a bulk run of its own. The plane waves fade out smoothly around 480 eV in r²SCAN, 360 eV in PBEsol, 570 eV in LAK and 360 eV in PBEsol+SOC. The conductance per area, G, is averaged over the electrons' energies at 300 K, with the atoms at rest, and is summed over 1,815 inequivalent k-points in r²SCAN, which the program refined. With G₁ and G₂ the perfect crystals' ballistic conductances, the specific resistance is 1/G − (1/G₁ + 1/G₂)/2, a formula that takes the arriving electrons' directions to be randomised. 1 fΩ m² is 10⁻¹⁵ Ω m². Those sizes and methods are of the cell with 5.75 guests per nm². The clean boundary has the same cutoffs, in its own repeat.", "structure_found_by": "The clean boundary is flat, ordered and at 0 K. 3,312 trials on interatomic potentials, ranked by the learned potential PET-MAD, proposed its forms. r²SCAN relaxed the best in a periodic bicrystal, whose boundaries are about 14 Å apart, and this is the lowest that ended soundly, or the simplest that ties with it. It was then set between two perfect crystals at r²SCAN's lattice, which were held at the offset of that bicrystal's grains, and r²SCAN relaxed the 20 Å between them again, in a slab with about 7 Å or more of each. At 1.44 guests per nm², a learned potential proposed the guest's sites, r²SCAN relaxed 5 of them, and the lowest sound one was taken. Each denser cell starts from that site in a smaller repeat, with no new search, so it needn't be the lowest form at its coverage, and whether it would form wasn't calculated. Every cell was relaxed as a bicrystal with guests at one of its two boundaries, whose grains could part and slide, and then between perfect crystals as the clean one was. The guests are an ordered array, and not a random one. The dilute guest had no moment over 0.1 μB, so no cell has spin.", "tests": "On 15 ordered grain boundaries in 11 conductors, 25 Å of each crystal in the slab changed the resistance by at most 0.5%. Relaxing a region about 10 Å thicker around each of those boundaries changed its resistance by at most 2%. As a second code, SIESTA with TBtrans repeated 200 of our smaller ordered boundaries in PBEsol, on the same structures and by the same formula. Of those, 95 had a guest, and 183 were drawn at random. It gave no result on 2 more. Our DFT code's whole resistance differed from SIESTA's by a median 1.3%, and by at most 20%. In seven null tests, in which the guest was the host's own atom in a shaken supercell, the resistance came within 1.5% of the clean boundary's, and our margin for a real change is twice that. Without the refined run, what the guests add in the main method moved by a median 0.2% of the clean boundary's resistance, and by at most 3%, in 51 cells of 19 cases. A null test at copper's coherent twin was then 3.6% off, so without that run the margin is 7% at a boundary that reflects under a tenth.", "lab_check": "We found no usable measurement of what a known amount of an impurity adds to a boundary's resistance. On elemental metals' clean boundaries this method missed its lab check, as in earlier studies, since real polycrystals resisted up to several times as much.", "the_dilute_site": {"about": "In r²SCAN, PBEsol and RPBE, on r²SCAN's structures, scaled to each method's lattice, at a fixed length and at 0 K. A negative energy favours the boundary over the guest's lowest site in the bulk. In 20 tests, twice the area moved such an energy by about 0.04 eV on average (3 to 6% of the mean size), and by 0.2 eV at most. The lab check above isn't of these energies.", "sort": "an added atom", "distance_from_the_boundary's_plane_A": 0.0, "segregation_energy_eV": {"r²SCAN": -2.06, "PBEsol": -1.86, "RPBE": -1.7}}, "by_coverage": [{"guests_per_nm2": 1.44, "guests'_spacing_along_their_rows_and_between_those_A": [9.0, 7.7], "doubts": ["Some of these results are doubtful; see the notes after them."], "results": {"r²SCAN": {"specific_resistance_fOhm_m2": 1.23, "conductance_per_fOhm_m2": 0.4143, "perfect_crystal's_ballistic_conductance_per_fOhm_m2": 0.846, "percent_of_channels_reflected": 51.1, "program's_estimate_of_the_k_sum's_error_in_the_conductance_percent": 0.8}, "PBEsol": {"specific_resistance_fOhm_m2": 1.15, "conductance_per_fOhm_m2": 0.4489, "perfect_crystal's_ballistic_conductance_per_fOhm_m2": 0.929, "percent_of_channels_reflected": 51.7, "program's_estimate_of_the_k_sum's_error_in_the_conductance_percent": 0.9}, "LAK": {"specific_resistance_fOhm_m2": 1.44, "conductance_per_fOhm_m2": 0.3575, "perfect_crystal's_ballistic_conductance_per_fOhm_m2": 0.737, "percent_of_channels_reflected": 51.5, "program's_estimate_of_the_k_sum's_error_in_the_conductance_percent": 0.9}, "PBEsol+SOC": {"specific_resistance_fOhm_m2": 1.26, "conductance_per_fOhm_m2": 0.3957, "perfect_crystal's_ballistic_conductance_per_fOhm_m2": 0.791, "percent_of_channels_reflected": 50.0, "program's_estimate_of_the_k_sum's_error_in_the_conductance_percent": 0.9}}, "clean_boundary's_specific_resistance_fOhm_m2": {"r²SCAN": 1.47, "PBEsol": 1.41, "LAK": 1.67, "PBEsol+SOC": 1.44}, "added_resistance_fOhm_m2": {"r²SCAN": -0.24, "PBEsol": -0.26, "LAK": -0.24, "PBEsol+SOC": -0.18}, "added_as_percent_of_the_clean": {"r²SCAN": -16, "PBEsol": -18, "LAK": -14, "PBEsol+SOC": -12}, "agreement": "All 4 methods with a value have it lower the resistance, by 12% to 18%.", "in_r²SCAN": {"guest's_neighbours_within_1.25_times_its_shortest_bonds_A": {"W": [2.28, 2.28, 2.62, 2.62, 2.62]}, "widening_over_the_clean_boundary_A": 0.15, "grains'_slide_from_the_start_A": 0.0, "largest_change_in_a_distance_under_3.5_A_from_the_start_A": 0.03, "guest's_Bader_charge_e": -0.7}, "notes_on_the_results": {"doubts": ["In r²SCAN and PBEsol and LAK and PBEsol+SOC this cell or the clean one lacks the second, refined self-consistent run, so their difference is less sure."]}}, {"guests_per_nm2": 2.87, "guests'_spacing_along_their_rows_and_between_those_A": [4.5, 7.8], "doubts": ["Some of these results are doubtful; see the notes after them."], "results": {"r²SCAN": {"specific_resistance_fOhm_m2": 1.05, "conductance_per_fOhm_m2": 0.4477, "perfect_crystal's_ballistic_conductance_per_fOhm_m2": 0.845, "percent_of_channels_reflected": 47.0, "program's_estimate_of_the_k_sum's_error_in_the_conductance_percent": 0.7}, "PBEsol": {"specific_resistance_fOhm_m2": 0.99, "conductance_per_fOhm_m2": 0.4841, "perfect_crystal's_ballistic_conductance_per_fOhm_m2": 0.929, "percent_of_channels_reflected": 47.9, "program's_estimate_of_the_k_sum's_error_in_the_conductance_percent": 0.8}, "LAK": {"specific_resistance_fOhm_m2": 1.22, "conductance_per_fOhm_m2": 0.3885, "perfect_crystal's_ballistic_conductance_per_fOhm_m2": 0.736, "percent_of_channels_reflected": 47.2, "program's_estimate_of_the_k_sum's_error_in_the_conductance_percent": 0.6}, "PBEsol+SOC": {"specific_resistance_fOhm_m2": 1.13, "conductance_per_fOhm_m2": 0.4174, "perfect_crystal's_ballistic_conductance_per_fOhm_m2": 0.792, "percent_of_channels_reflected": 47.3, "program's_estimate_of_the_k_sum's_error_in_the_conductance_percent": 0.8}}, "clean_boundary's_specific_resistance_fOhm_m2": {"r²SCAN": 1.47, "PBEsol": 1.41, "LAK": 1.67, "PBEsol+SOC": 1.44}, "added_resistance_fOhm_m2": {"r²SCAN": -0.42, "PBEsol": -0.42, "LAK": -0.46, "PBEsol+SOC": -0.31}, "added_as_percent_of_the_clean": {"r²SCAN": -29, "PBEsol": -30, "LAK": -27, "PBEsol+SOC": -21}, "agreement": "All 4 methods with a value have it lower the resistance, by 21% to 30%.", "in_r²SCAN": {"guest's_neighbours_within_1.25_times_its_shortest_bonds_A": {"W": [2.3, 2.3, 2.59, 2.59, 2.64, 2.86, 2.86]}, "widening_over_the_clean_boundary_A": 0.28, "grains'_slide_from_the_start_A": 0.0, "largest_change_in_a_distance_under_3.5_A_from_the_start_A": 0.16, "guest's_Bader_charge_e": -0.7}, "notes_on_the_results": {"doubts": ["In r²SCAN and PBEsol and LAK and PBEsol+SOC this cell or the clean one lacks the second, refined self-consistent run, so their difference is less sure."]}}, {"guests_per_nm2": 5.75, "guests'_spacing_along_their_rows_and_between_those_A": [4.5, 3.9], "doubts": ["Some of these results are doubtful; see the notes after them."], "results": {"r²SCAN": {"specific_resistance_fOhm_m2": 0.994, "conductance_per_fOhm_m2": 0.4591, "perfect_crystal's_ballistic_conductance_per_fOhm_m2": 0.844, "percent_of_channels_reflected": 45.6, "program's_estimate_of_the_k_sum's_error_in_the_conductance_percent": 0.6}, "PBEsol": {"specific_resistance_fOhm_m2": 0.932, "conductance_per_fOhm_m2": 0.4978, "perfect_crystal's_ballistic_conductance_per_fOhm_m2": 0.928, "percent_of_channels_reflected": 46.4, "program's_estimate_of_the_k_sum's_error_in_the_conductance_percent": 0.7}, "LAK": {"specific_resistance_fOhm_m2": 1.14, "conductance_per_fOhm_m2": 0.4008, "perfect_crystal's_ballistic_conductance_per_fOhm_m2": 0.738, "percent_of_channels_reflected": 45.7, "program's_estimate_of_the_k_sum's_error_in_the_conductance_percent": 0.7}, "PBEsol+SOC": {"specific_resistance_fOhm_m2": 1.03, "conductance_per_fOhm_m2": 0.4368, "perfect_crystal's_ballistic_conductance_per_fOhm_m2": 0.792, "percent_of_channels_reflected": 44.8, "program's_estimate_of_the_k_sum's_error_in_the_conductance_percent": 0.8}}, "clean_boundary's_specific_resistance_fOhm_m2": {"r²SCAN": 1.47, "PBEsol": 1.41, "LAK": 1.67, "PBEsol+SOC": 1.44}, "added_resistance_fOhm_m2": {"r²SCAN": -0.48, "PBEsol": -0.48, "LAK": -0.54, "PBEsol+SOC": -0.42}, "added_as_percent_of_the_clean": {"r²SCAN": -32, "PBEsol": -34, "LAK": -32, "PBEsol+SOC": -29}, "agreement": "All 4 methods with a value have it lower the resistance, by 29% to 34%.", "in_r²SCAN": {"guest's_neighbours_within_1.25_times_its_shortest_bonds_A": {"W": [2.33, 2.33, 2.59, 2.59, 2.59, 2.9, 2.9, 2.9, 2.9, 2.91, 2.91]}, "widening_over_the_clean_boundary_A": 0.49, "grains'_slide_from_the_start_A": 0.01, "largest_change_in_a_distance_under_3.5_A_from_the_start_A": 0.25, "guest's_Bader_charge_e": -0.69}, "notes_on_the_results": {"doubts": ["In r²SCAN and PBEsol and LAK and PBEsol+SOC this cell or the clean one lacks the second, refined self-consistent run, so their difference is less sure."]}}], "the_boundary": {"about": "In r²SCAN, for the clean boundary in the periodic bicrystal. A bond joins atoms within 3.83 Å. An atom is disturbed if its neighbours lie, as a root mean square, over a tenth of the shortest bond from their places in either grain.", "lattice_constants_A": [3.169, 3.169, 3.169], "energy_J_m2": 2.584, "excess_volume_A3_per_A2": 0.36, "repeat's_area_A2": 17.4, "the_boundary's_plane_is": "a mirror", "disturbed_atoms_per_nm2": 28.7, "net_bonds_missing_per_nm2": 23.0, "shortest_distances_A": {"bicrystal": {"W–W": 2.49}, "bulk": {"W–W": 2.74}}}, "structure_at_5.75_guests_per_nm2": {"guest's_place_among_the_atoms_between_counted_from_0": 11, "repeat_in_the_plane_A": [[4.4816, 0.0, 0.0], [2.2408, 3.8812, 0.0]], "lower_crystal": {"fills_the_heights_below_A": 4.308, "vectors_A": [[2.2408, -3.8812, 0.0], [4.4816, 0.0, 0.0], [2.2408, -1.2937, 0.9148]], "atoms_A": [["W", 4.478, 2.587, 6.595]]}, "atoms_between_A": [["W", 2.237, 1.293, 4.763], ["W", -0.004, 0.0, 5.679], ["W", 4.478, 2.588, 6.59], ["W", 2.237, 1.295, 7.518], ["W", -0.004, 0.001, 8.426], ["W", 4.478, 2.589, 9.343], ["W", 2.237, 1.296, 10.26], ["W", -0.004, 0.002, 11.2], ["W", 4.478, 2.59, 12.007], ["W", 2.237, 1.296, 13.013], ["W", -0.003, 0.003, 14.332], ["Ni", 4.479, 2.59, 14.333], ["W", 2.238, 1.298, 15.652], ["W", 4.479, 2.592, 16.658], ["W", -0.003, 0.004, 17.465], ["W", 2.238, 1.298, 18.405], ["W", 4.479, 2.592, 19.322], ["W", -0.002, 0.004, 20.239], ["W", 2.238, 1.298, 21.147], ["W", 4.479, 2.591, 22.076], ["W", -0.002, 0.003, 22.986], ["W", 2.238, 1.297, 23.903]], "upper_crystal": {"fills_the_heights_above_A": 24.358, "vectors_A": [[-2.2408, 3.8812, 0.0], [-4.4816, 0.0, 0.0], [-2.2408, 1.2937, 0.9148]], "atoms_A": [["W", 4.479, 2.59, 22.071]]}}, "run_times": ["r²SCAN relaxation between two leads, in our DFT code, 2 runs (37 to 38 atoms): 25 to 65 s each on 16 vCPUs (AMD EPYC).", "r²SCAN relaxation of a bicrystal and its third vector, in our DFT code, 2 runs (120 to 121 atoms): 14 s each on one H100.", "r²SCAN relaxation between two leads, in our DFT code, 2 runs (75 to 149 atoms): 17 to 23 s each on one H100.", "r²SCAN transmission in our DFT code, 2 runs (107 to 213 atoms): 179 to 472 s each on one H100.", "PBEsol transmission in our DFT code, 2 runs (107 to 213 atoms): 130 to 385 s each on one H100.", "LAK transmission in our DFT code, 2 runs (107 to 213 atoms): 208 to 567 s each on one H100.", "PBEsol+SOC transmission in our DFT code, 4 runs (53 to 213 atoms): 54 to 2,384 s each on one H100.", "r²SCAN transmission in our DFT code, 2 runs (53 to 54 atoms): 501 to 1,099 s each on 16 vCPUs (AMD EPYC, Intel Xeon).", "PBEsol transmission in our DFT code, 2 runs (53 to 54 atoms): 247 to 1,392 s each on 16 vCPUs (Intel Xeon, Intel Xeon 6975P-C).", "LAK transmission in our DFT code, 2 runs (53 to 54 atoms): 334 to 2,569 s each on 16 vCPUs (Intel Xeon, Intel Xeon 6975P-C).", "r²SCAN relaxation of a bicrystal and its third vector, in our DFT code, 4 runs (30 to 61 atoms): 23 to 152 s each on 16 vCPUs (AMD EPYC, Intel Xeon)."]}